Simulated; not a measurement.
{"material": "VIr₃ on 4H-SiC(0001)", "family": "contacts to silicon carbide", "design": {"semiconductor": "4H-SiC", "face": "(0001)", "contact": "VIr3"}, "name": "VIr₃ on 4H-SiC(0001)", "semiconductor": "4H-SiC", "semiconductor_face": "(0001)", "contact": "VIr3", "contact_structure": "relaxed from COD 1538096", "contact_space_group": "Pm-3m", "spin": "none, so any magnetic order is left out", "terminating_element": null, "segregated_element": null, "method": "Periodic cells of alternating semiconductor and contact, each with two interfaces and its own orientation of the contact, which takes the strain. The learned potential PET-MAD chose each cell's endings and arrangement. Our DFT code then relaxed all but the semiconductor's middle in r²SCAN (PAW, 480 eV). A barrier joins r²SCAN's Fermi level to the bulk's HSE06 band edges through the electrostatic potential in that middle, with spin–orbit coupling in the valence edge. It is the named face's, and the interface energy is the mean of that face's and the opposite one's. The interface energy is against the bulk semiconductor and the strained contact, whose strain energy is the learned potential's, at the chemical potentials given, which are in the middle of any range that is left free, and against the pure element for any added atoms. That with no reservoir has each cell at the potentials that favour it least, of those that the two crystals allow. A relaxation has settled once its forces are under 0.12 eV/Å and the next step promises under 0.03 eV, or once they are under 0.35 eV/Å and two steps have gained under 0.03 eV.", "check_against_measurements": {"summary": "This method failed its comparison with measurements on such contacts. Against 8 published barriers of cleanly laid or reacted contacts on bare 6H-SiC, it was 0.39 eV off (root mean square), and 0.18 eV too high on average. Seven more, on oxygen-covered 3C-SiC, were 0.71 eV too low. Over all 15, the difference between two contacts was 0.51 eV off, which is worse than the 0.41 eV of predicting none, and had the right sign in only 12 of 23 pairs that differ by 0.2 eV or more. Most compounds, and interface energies, are unchecked. The calculated gaps are 0.11 to 0.14 eV under the measured ones in Hara's thesis (Kyoto University). So these values are this method's, and aren't known to be a real contact's.", "properties": {}}, "notes": ["with one cell, the barrier is that of the arrangement found, and another search could give a different one", "on this polar face the barrier is rough, as the potential's slope in the semiconductor's middle is followed in a straight line to the face", "every interface is clean and at 0 K; the search lets the outer 3 to 4 Å of each crystal mix, which for a reactive metal can take up most or all of the contact, as that may be only 11 Å thick", "the search is short and can miss the lowest arrangement, and the barriers have no image lowering or band bending", "the k-mesh is shifted to leave out the zone's centre, so states at a band's very edge aren't sampled; a negative barrier means that the Fermi level lies in the band, and its size is rough", "VASP supplied the band edges' small steps from the k-mesh to the true extrema, and the spin–orbit shift", "the search could add or remove outer atoms, so the element that meets the contact needn't be the one that usually ends this face"], "electron_barrier_eV": 1.54, "hole_barrier_eV": 1.59, "hse06_band_gap_eV": 3.14, "interface_energy_J_per_m2": 1.23, "interface_energy_with_no_reservoir_J_per_m2": 1.93, "values_are": "means over the cells", "cells_without_a_result": 0, "barrier_standard_error_eV": 0.27, "barrier_standard_error_is": "from the 0.27 eV by which such a contact's cells usually scatter", "chemical_potentials_against_the_elements_eV": {"Si": -0.36, "C": -0.36, "V": -1.07, "Ir": -0.36}, "cells": [{"contact_face": "(111)", "contact_strains_percent": [-1.1, -1.1], "area_angstrom2": 24.6, "formula": "C24Ir17Si28V5", "electron_barrier_eV": 1.54, "hole_barrier_eV": 1.59, "interface_energy_J_per_m2": 1.23, "rough_electron_barrier_at_the_opposite_face_eV": 1.33, "k_mesh": [6, 6, 1], "largest_force_eV_per_angstrom": 0.039, "relaxation_settled": true, "thickest_mixed_layer_angstrom": 0.2, "contact_atoms": 22, "contact_atoms_over_3.6_angstrom_from_the_semiconductors": 13, "structure_from_the_learned_potential": {"lattice_angstrom": [[0.0, 5.327, 0.0], [-4.614, -2.664, 0.0], [-1.23, -2.594, 35.047]], "species": ["V", "Ir", "Ir", "Ir", "Ir", "Ir", "Ir", "Si", "Si", "Si", "C", "C", "C", "Si", "Si", "Si", "C", "C", "C", "Si", "Si", "Si", "C", "C", "C", "Si", "Si", "Si", "C", "C", "C", "Si", "Si", "Si", "C", "C", "C", "Si", "Si", "Si", "C", "C", "C", "Si", "Si", "Si", "C", "C", "C", "Si", "Si", "Si", "C", "C", "C", "Si", "Si", "Si", "V", "Ir", "Ir", "Si", "Ir", "Ir", "Ir", "V", "V", "Ir", "Ir", "Ir", "V", "Ir", "Ir", "Ir"], "cartesian_positions_angstrom": [[-4.612, 2.657, -13.52], [-4.603, -0.171, -13.511], [-2.449, 1.398, -13.512], [-2.172, -1.244, -13.502], [-3.505, -1.566, -11.257], [-4.21, 1.149, -11.265], [-1.507, 0.405, -11.26], [-1.542, 4.073, -9.74], [-2.758, 1.947, -9.74], [-0.313, 1.96, -9.74], [-1.54, 4.422, -7.875], [-3.062, 1.78, -7.875], [-0.014, 1.783, -7.875], [-3.084, -1.774, -7.245], [-4.606, 0.891, -7.244], [-1.538, 0.876, -7.244], [-1.537, 0.882, -5.353], [-3.079, -1.775, -5.353], [-4.609, 0.89, -5.353], [-4.614, -0.888, -4.722], [-1.537, 4.437, -4.722], [-3.074, 1.775, -4.722], [-4.614, -0.888, -2.836], [-1.538, 4.44, -2.836], [-3.076, 1.776, -2.836], [-3.076, 0.0, -2.205], [0.0, 0.0, -2.205], [-1.538, 2.664, -2.205], [-3.076, 0.0, -0.312], [0.0, 0.0, -0.312], [-1.538, 2.664, -0.312], [-4.614, -0.888, 0.312], [-1.538, 4.44, 0.312], [-3.076, 1.776, 0.312], [-4.614, -0.888, 2.199], [-1.538, 4.44, 2.199], [-3.076, 1.776, 2.199], [-1.538, 0.888, 2.83], [-3.076, -1.776, 2.83], [-4.614, 0.888, 2.83], [-1.54, 0.891, 4.727], [-3.072, -1.772, 4.727], [-4.614, 0.887, 4.726], [-4.612, -0.893, 5.35], [-1.531, 4.445, 5.353], [-3.082, 1.781, 5.349], [-3.088, 1.783, 7.238], [-4.611, -0.899, 7.242], [-1.526, 4.448, 7.247], [-1.538, 2.662, 7.843], [-3.076, 0.004, 7.853], [-4.612, 2.667, 7.916], [-1.55, 2.66, 9.701], [-3.085, 0.013, 9.719], [-0.017, 0.01, 9.906], [-3.038, 1.762, 10.387], [-1.606, 4.394, 10.418], [-0.012, 1.86, 10.43], [-4.302, 2.545, 12.562], [-2.036, -1.16, 12.714], [-4.596, -0.243, 12.754], [-2.123, 1.282, 12.807], [-3.586, 1.409, 14.765], [-1.237, 0.11, 14.952], [-3.521, -1.272, 14.944], [-1.262, 2.791, 15.03], [-2.761, 0.039, 17.107], [-0.474, 4.056, 17.108], [-2.782, 2.681, 17.122], [-0.449, 1.399, 17.157], [-4.305, 2.739, 19.484], [-1.957, 1.364, 19.338], [-4.297, 0.13, 19.332], [-2.05, 4.043, 19.307]]}, "structure_relaxed_in_r2scan": {"lattice_angstrom": [[0.0, 5.327, 0.0], [-4.614, -2.664, 0.0], [-1.277, -2.608, 35.073]], "species": ["V", "Ir", "Ir", "Ir", "Ir", "Ir", "Ir", "Si", "Si", "Si", "C", "C", "C", "Si", "Si", "Si", "C", "C", "C", "Si", "Si", "Si", "C", "C", "C", "Si", "Si", "Si", "C", "C", "C", "Si", "Si", "Si", "C", "C", "C", "Si", "Si", "Si", "C", "C", "C", "Si", "Si", "Si", "C", "C", "C", "Si", "Si", "Si", "C", "C", "C", "Si", "Si", "Si", "V", "Ir", "Ir", "Si", "Ir", "Ir", "Ir", "V", "V", "Ir", "Ir", "Ir", "V", "Ir", "Ir", "Ir"], "cartesian_positions_angstrom": [[-4.613, 2.653, -13.406], [-4.596, -0.138, -13.553], [-2.421, 1.385, -13.563], [-2.199, -1.251, -13.557], [-3.527, -1.533, -11.275], [-4.178, 1.156, -11.278], [-1.521, 0.371, -11.277], [-1.515, 4.068, -9.738], [-2.768, 1.98, -9.739], [-0.333, 1.936, -9.737], [-1.536, 4.423, -7.872], [-3.066, 1.783, -7.873], [-0.015, 1.779, -7.872], [-3.082, -1.774, -7.244], [-4.609, 0.888, -7.243], [-1.54, 0.88, -7.243], [-1.539, 0.882, -5.349], [-3.08, -1.774, -5.35], [-4.61, 0.889, -5.349], [-4.615, -0.888, -4.724], [-1.539, 4.438, -4.724], [-3.076, 1.775, -4.724], [-4.614, -0.888, -2.836], [-1.538, 4.44, -2.836], [-3.076, 1.776, -2.836], [-3.076, 0.0, -2.205], [0.0, 0.0, -2.205], [-1.538, 2.664, -2.205], [-3.076, 0.0, -0.312], [0.0, 0.0, -0.312], [-1.538, 2.664, -0.312], [-4.614, -0.888, 0.312], [-1.538, 4.44, 0.312], [-3.076, 1.776, 0.312], [-4.614, -0.888, 2.199], [-1.538, 4.44, 2.199], [-3.076, 1.776, 2.199], [-1.538, 0.888, 2.83], [-3.076, -1.776, 2.83], [-4.614, 0.888, 2.83], [-1.535, 0.889, 4.724], [-3.068, -1.774, 4.724], [-4.609, 0.885, 4.723], [-4.607, -0.894, 5.349], [-1.526, 4.442, 5.351], [-3.076, 1.779, 5.347], [-3.076, 1.781, 7.233], [-4.603, -0.897, 7.238], [-1.52, 4.443, 7.242], [-1.53, 2.658, 7.851], [-3.066, 0.003, 7.854], [-4.603, 2.666, 7.904], [-1.534, 2.652, 9.713], [-3.062, 0.012, 9.72], [0.0, 0.012, 9.882], [-3.036, 1.762, 10.383], [-1.582, 4.394, 10.426], [0.013, 1.855, 10.434], [-4.317, 2.624, 12.67], [-2.07, -1.16, 12.712], [-4.58, -0.164, 12.738], [-2.105, 1.3, 12.825], [-3.609, 1.393, 14.788], [-1.275, 0.067, 14.944], [-3.579, -1.288, 14.908], [-1.29, 2.781, 15.011], [-2.811, 0.038, 17.194], [-0.51, 4.044, 17.097], [-2.817, 2.696, 17.104], [-0.51, 1.394, 17.13], [-4.345, 2.725, 19.499], [-2.017, 1.372, 19.323], [-4.339, 0.097, 19.316], [-2.075, 4.044, 19.296]]}}], "notes_on_the_results": {"notes": ["the search could add or remove atoms at the chemical potentials given, as if from a reservoir, and the interface energy includes what that gained; had the two crystals been their only source, with pure elements left over, the same cells would give 1.93 J/m², or less if those elements reacted in turn"]}, "run_times": ["structure search with the learned potential PET-MAD, 2 runs (74 to 127 atoms): 450 to 977 s each on 16 vCPUs (AMD EPYC).", "r²SCAN relaxation in our DFT code (74 atoms): 76 s on 16 vCPUs (AMD EPYC).", "r²SCAN single point in our DFT code (74 atoms): 147 s on 16 vCPUs (AMD EPYC)."]}